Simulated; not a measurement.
{"material": "amorphous Hf₉₂Al₈ oxide", "family": "amorphous high-κ oxides", "design": {"base": "Hf", "second": "Al", "second_percent": 8, "third": null, "third_percent": 0, "fourth": null, "fourth_percent": 0, "nitrogen": 0}, "nominal_atomic_percent": {"Al": 2.7, "Hf": 31.08, "O": 66.22}, "method": "One cell of this glass, which learned potentials quenched from the melt and DFT then relaxed. One cell's values scatter about the glass's. Springs kept the hot anions from pairing. So fast a quench leaves more disorder than a real glass has, and the composition may really crystallise or unmix. VASP then calculated the cells in r²SCAN+rVV10 at one k-point, without spin. A learned potential proposes how the ions follow a strain or a field, and directions in which it slides are pinned. That can leave one cell's modulus a fifth too high. The moduli are Voigt's averages, an upper bound. Neighbours are counted within 1.32 times the cation's usual distance to its three nearest anions, and their means are over the cations. The mean bond length averages each kind of bond's median. The formation energy is from the elements' crystals and molecules, with no correction. The electrons' responses are plain r²SCAN's. The spectrum is of independent electrons on a finer mesh, with the empty bands raised by HSE06's shift. Tauc's line is fitted where α is 30,000 to 200,000 per cm, and no gap is given where it ends well below the cells' lowest transitions. The index is at 633 nm, from ε∞ in a finite field, with that spectrum's dispersion.", "check_against_measurements": {"summary": "Against measurements on dense films and bulk glasses of oxides and oxynitrides, this method's mean error, and its root-mean-square error in a change, were: density 1% low and 5% (45 cases); Young's modulus 18% low and 21% (29 cases); index 1% high and 3% (34 cases); dielectric constant κ 3% low and 37% (76 cases); Tauc gap 13% low and 23% (31 cases, and 1 with no value). Over amorphous materials of all sorts, they were 1% high and 2% for 50 bond lengths, and 1% high and 13% for 53 coordination numbers. No formation energy or thermal conductivity was compared.", "properties": {"density": {"bar": "met", "least_change_taken_as_resolved": "12%"}, "Young's modulus": {"bar": "missed, with an error in a change of 21% (23% among films), against a bar of 11% and 64% for predicting no change", "least_change_taken_as_resolved": "26%"}, "refractive index": {"bar": "missed, with an error in a change of 4.1% among films, against a bar of 3.5% and 19% for predicting no change", "least_change_taken_as_resolved": "7%"}, "dielectric constant κ": {"bar": "missed, with an error in a change of 37% (45% among films), against a bar of 15% and 90% for predicting no change", "least_change_taken_as_resolved": "57%"}, "Tauc gap": {"bar": "missed, with an error in a change of 23%, against a bar of 9% and 39% for predicting no change", "least_change_taken_as_resolved": "26%"}, "mean bond length": {"bar": "missed, with an error in a change of 2.7% among films, against a bar of 2% and 22% for predicting no change", "least_change_taken_as_resolved": "4%"}, "mean coordination number": {"bar": "missed, with an error in a change of 13% (15% among films), against a bar of 10% and 69% for predicting no change", "least_change_taken_as_resolved": "17%"}}}, "atoms_in_the_cell": {"Al": 2, "Hf": 32, "O": 67}, "density_g_per_cm3": 8.931, "youngs_modulus_gpa": 151.813, "mean_coordination": 6.235, "mean_bond_length_angstrom": 2.09, "formation_energy_ev_per_atom": -3.697, "bulk_modulus_gpa": 138.489, "shear_modulus_gpa": 57.623, "failures": [], "structure_from_the_learned_potential": {"cubic_cell_side_angstrom": 10.866, "positions_angstrom": {"Al": [[8.475, 3.747, 7.926], [9.781, 3.18, 4.102]], "Hf": [[0.465, 0.522, 9.474], [10.148, 6.059, 2.932], [5.882, 8.17, 4.712], [7.072, 4.267, 4.765], [1.076, 2.827, 6.718], [10.393, 9.303, 4.507], [2.086, 6.839, 5.739], [1.837, 10.016, 6.894], [2.765, 3.872, 9.894], [2.72, 9.513, 3.584], [10.2, 0.471, 2.117], [7.072, 6.544, 7.266], [6.042, 10.346, 7.555], [2.953, 1.884, 1.582], [7.948, 8.973, 2.27], [2.124, 4.513, 3.362], [9.197, 9.457, 7.752], [2.782, 6.86, 0.996], [8.172, 5.916, 10.608], [3.114, 9.742, 10.56], [6.273, 8.571, 10.336], [5.841, 2.85, 9.881], [4.063, 4.156, 6.73], [10.733, 5.527, 8.616], [0.153, 8.414, 0.055], [4.223, 1.517, 4.782], [5.805, 0.26, 1.948], [7.974, 0.727, 9.956], [7.639, 0.549, 4.705], [0.154, 3.247, 0.699], [3.844, 7.298, 8.775], [7.808, 3.526, 1.499]], "O": [[0.729, 6.968, 1.426], [8.6, 5.575, 1.732], [4.758, 9.228, 8.909], [9.383, 2.493, 2.453], [9.94, 6.923, 10.033], [7.663, 9.238, 4.422], [7.486, 7.614, 0.764], [1.418, 8.637, 5.012], [9.444, 0.54, 8.65], [4.444, 7.954, 0.034], [0.233, 4.327, 2.484], [6.037, 1.352, 3.611], [0.503, 3.079, 4.845], [0.761, 6.423, 7.133], [6.7, 4.472, 10.804], [0.735, 10.026, 3.07], [0.986, 1.642, 1.943], [6.03, 8.415, 6.686], [2.947, 5.059, 5.276], [7.893, 10.676, 6.649], [9.083, 4.832, 4.259], [10.698, 9.721, 6.454], [3.76, 0.358, 3.02], [10.225, 3.697, 7.613], [7.962, 0.137, 2.561], [3.288, 5.854, 2.566], [9.464, 7.932, 3.327], [3.431, 5.762, 10.136], [6.588, 4.035, 2.9], [9.65, 9.506, 1.172], [9.854, 1.246, 0.168], [7.272, 4.502, 6.847], [1.209, 10.311, 0.246], [6.57, 6.335, 5.081], [5.551, 0.321, 5.833], [8.299, 2.51, 4.995], [1.47, 2.177, 10.172], [0.887, 1.023, 7.432], [5.861, 9.198, 2.703], [2.851, 8.774, 1.721], [10.717, 9.327, 9.102], [2.754, 8.187, 7.286], [3.039, 2.433, 6.194], [0.92, 6.142, 4.202], [6.962, 10.183, 0.481], [7.769, 2.616, 9.02], [2.118, 4.154, 7.886], [8.631, 5.388, 8.626], [4.616, 6.067, 7.393], [6.852, 1.866, 0.673], [0.841, 4.709, 10.133], [6.02, 0.898, 9.042], [2.388, 10.523, 8.819], [2.858, 10.79, 5.384], [7.52, 9.617, 8.995], [2.061, 7.944, 10.041], [2.209, 3.808, 1.182], [3.309, 2.814, 3.351], [3.885, 8.11, 4.532], [6.57, 6.902, 9.223], [8.668, 7.646, 7.088], [4.181, 0.298, 0.613], [5.333, 3.303, 5.423], [4.18, 2.782, 0.162], [4.509, 3.537, 8.605], [9.29, 4.021, 0.027], [9.71, 0.299, 4.243]]}}, "structure_relaxed_by_dft": {"cubic_cell_side_angstrom": 10.833, "positions_angstrom": {"Al": [[8.447, 3.726, 7.909], [9.766, 3.19, 4.07]], "Hf": [[0.472, 0.533, 9.449], [10.123, 6.047, 2.926], [5.863, 8.153, 4.711], [7.055, 4.252, 4.754], [1.078, 2.828, 6.686], [10.358, 9.267, 4.496], [2.138, 6.832, 5.706], [1.814, 9.989, 6.878], [2.758, 3.859, 9.858], [2.7, 9.486, 3.569], [10.18, 0.468, 2.103], [7.063, 6.514, 7.238], [6.027, 10.313, 7.529], [2.933, 1.882, 1.567], [7.92, 8.944, 2.254], [2.103, 4.487, 3.368], [9.172, 9.427, 7.738], [2.785, 6.812, 0.998], [8.142, 5.901, 10.567], [3.114, 9.71, 10.533], [6.253, 8.538, 10.306], [5.815, 2.829, 9.863], [4.064, 4.128, 6.706], [10.706, 5.52, 8.571], [0.167, 8.385, 0.052], [4.2, 1.505, 4.76], [5.787, 0.27, 1.938], [7.959, 0.721, 9.944], [7.619, 0.546, 4.688], [0.145, 3.254, 0.696], [3.836, 7.281, 8.747], [7.773, 3.532, 1.504]], "O": [[0.723, 6.926, 1.417], [8.564, 5.56, 1.731], [4.735, 9.212, 8.893], [9.337, 2.486, 2.439], [9.91, 6.91, 9.986], [7.651, 9.2, 4.418], [7.462, 7.588, 0.758], [1.409, 8.618, 5.01], [9.416, 0.533, 8.626], [4.426, 7.922, 0.038], [0.204, 4.296, 2.493], [6.022, 1.347, 3.603], [0.527, 3.091, 4.806], [0.797, 6.418, 7.112], [6.674, 4.455, 10.766], [0.738, 9.986, 3.054], [0.974, 1.658, 1.946], [6.024, 8.375, 6.687], [2.932, 5.016, 5.261], [7.871, 10.644, 6.63], [9.054, 4.83, 4.261], [10.647, 9.721, 6.43], [3.747, 0.35, 2.994], [10.197, 3.687, 7.585], [7.934, 0.136, 2.554], [3.274, 5.854, 2.596], [9.439, 7.921, 3.285], [3.422, 5.745, 10.101], [6.541, 4.045, 2.895], [9.614, 9.489, 1.141], [9.835, 1.263, 0.161], [7.222, 4.462, 6.841], [1.209, 10.284, 0.262], [6.559, 6.315, 5.066], [5.522, 0.253, 5.779], [8.291, 2.5, 4.968], [1.496, 2.164, 10.177], [0.885, 1.034, 7.42], [5.841, 9.165, 2.702], [2.842, 8.734, 1.715], [10.7, 9.312, 9.075], [2.754, 8.182, 7.266], [3.032, 2.412, 6.181], [0.917, 6.138, 4.193], [6.94, 10.144, 0.487], [7.759, 2.6, 9.018], [2.11, 4.139, 7.864], [8.598, 5.374, 8.582], [4.567, 6.049, 7.342], [6.825, 1.853, 0.682], [0.832, 4.692, 10.093], [6.009, 0.896, 9.002], [2.375, 10.496, 8.797], [2.834, 10.761, 5.36], [7.496, 9.583, 8.973], [2.047, 7.916, 10.018], [2.197, 3.827, 1.188], [3.29, 2.797, 3.345], [3.856, 8.069, 4.542], [6.535, 6.876, 9.182], [8.666, 7.612, 7.05], [4.169, 0.314, 0.595], [5.33, 3.255, 5.412], [4.17, 2.796, 0.183], [4.488, 3.518, 8.585], [9.252, 4.03, 0.022], [9.69, 0.29, 4.215]]}}, "run_times": ["melt and quench on the learned potential PET-MAD-S 1.6, 6 runs (98 to 101 atoms): 3,828 to 4,053 s each on 4 vCPUs (Intel Xeon).", "r²SCAN+rVV10 relaxation in VASP, 6 runs (98 to 101 atoms): 263 to 586 s each on 16 vCPUs (AMD EPYC, Intel Xeon).", "r²SCAN response to a field in VASP, 4 runs (98 to 101 atoms): 822 to 1,062 s each on 16 vCPUs (Intel Xeon).", "r²SCAN+rVV10 force constants in VASP, 4 runs (98 to 101 atoms): 561 to 976 s each on 16 vCPUs (AMD EPYC, Intel Xeon).", "r²SCAN+rVV10 elastic constants in VASP, 6 runs (98 to 101 atoms): 730 to 1,190 s each on 16 vCPUs (Intel Xeon).", "HSE06 levels in VASP, 4 runs (98 to 101 atoms): 156 to 300 s each on 16 vCPUs (AMD EPYC, Intel Xeon).", "r²SCAN optical spectrum in VASP, 4 runs (98 to 101 atoms): 431 to 806 s each on 16 vCPUs (AMD EPYC, Intel Xeon)."]}